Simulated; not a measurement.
{"formula": "HfTi4Bi", "space_group": "C2/m", "property": "magnetocrystalline anisotropy and orbital moments", "method": {"name": "r²SCAN with spin–orbit coupling, in the projected form, by second variation, summed by tetrahedra, without the spins' canting", "program": "dft", "known_error": "On 20 ferromagnetic metals in our tests, given their measured structures and orders, it had the measured easy direction for 16 and the anisotropy constant within a factor of two for 10, but another order can reverse its sign. r²SCAN has no unique form for spins that can tilt. On 60 random magnets with small cells, in the DFT code but with smearing, older PAW data and coarser k-meshes, the spin–orbit part in its multicollinear form, which we trust less, differed from the projected form's by a median of 21%, and had the other sign for 6."}, "notes": ["With so heavy an element, second variation can be a third off a self-consistent result.", "The anisotropy is for 0 K, and includes the dipolar energy. We haven't tested the orbital moments against measurements.", "The remaining notes are on the crystal's structure and ground state.", "r²SCAN can give a metal moments that are too large, or that the real one lacks, and can choose the wrong order."], "caution": "The crystal's structure or ground state is in some doubt; see the notes after the results.", "structure": {"cell": {"a": 10.162, "b": 3.741, "c": 6.431, "beta": 108.57}, "sites": [["Hf", "2a", 0, 0, 0], ["Ti", "4i", 0.3256, 0, 0.1569], ["Ti", "4i", 0.3248, 0, 0.6662], ["Bi", "2c", 0, 0, 0.5]], "relaxed_in": "r²SCAN", "starting_structure": "a calculated one from the Alexandria database"}, "values": {"anisotropy_constant_MJ_per_m3": 0.47, "anisotropy_energy_meV_per_magnetic_atom": 0.085, "easy_axis": "[−0.04 1 −0.23]", "hard_axis": "[1 0.09 0.21]", "direction_is_clear_of_the_k_point_error": true, "orbital_moments_μB": {"spins along [−0.04 1 −0.23]": {"Ti1": -0.018, "Ti2": -0.013}, "spins along [0.12 0.61 1]": {"Ti1": -0.031, "Ti2": -0.025}}}, "ground_state": {"method": "r²SCAN", "program": "dft", "energy_above_hull_meV_per_atom": 9, "magnetic_order": "antiferromagnetic"}, "notes_on_the_results": {"notes": ["In the calculated order, spins are opposed in half of the Ti1–Ti1 pairs at 2.82 Å and in half of the Ti1–Ti2 pairs at 2.87 Å. An element's sites are numbered as they come in the structure. The real crystal's pattern can be another.", "Spin–orbit coupling is added to the collinear state by second variation. In r²SCAN the spin moments within atomic spheres are Ti1 ±0.74, Ti2 ±0.83 μB.", "The easiest direction is [−0.04 1 −0.23]. Spins along [0.12 0.61 1] cost 0.085 meV per magnetic atom more, and along [1 0.09 0.21], the hardest, 0.161. The barrier between the first two is K = 0.47 MJ/m³, to within about 0.03 from the k-points and how they are summed. The order has less symmetry than the crystal, and this is for the domain whose spins are reversed by the shortest step along [110] and kept by that along [1 −1 0].", "In meV per magnetic atom, the energy along [0.12 0.61 1] less that along [−0.04 1 −0.23] is made of +0.068 from spin–orbit coupling in second variation with smearing, +0.010 from removing the smearing and +0.007 from the dipolar fields between the atoms (without a sample's shape). Half the change in each element's spin–orbit energy is Hf +0.055, Ti −0.027, Bi +0.015. That splits what two elements cause together equally between them, and would add up to the first part if second order were exact. Here the shares add up to +0.043, which is far from it, so they are at best a rough guide to which element causes the anisotropy.", "Orbital moments are means over a site's atoms, projected on orthogonalised (Löwdin) atomic orbitals, in second variation, and positive where parallel to the atom's spin.", "The dipolar part is summed over the spin density of the run without spin–orbit coupling. It leaves out each atom's field on itself, taking an atom to be all the points that lie nearest to it.", "In its projected form, r²SCAN sees the spin density only along the direction that is being tested, so a tilt of the spins away from that direction has no exchange field. Symmetry lets the spins cant when they lie along some of these directions. The projected form leaves out the energy of that canting, which can exceed the whole anisotropy, and reverse its sign.", "The finest k-mesh has 1,536 points. The directions' energies are summed on it by tetrahedra, which have no smearing but converge more slowly with the k-mesh. The density, the spin and orbital moments and the elements' shares have a Gaussian smearing of 0.1 eV. The PAW data and the cutoff, of 396 eV, are the defaults of the DFT code.", "The remaining notes are on the crystal's structure and ground state.", "In its magnetic order, a distortion strains the crystal by up to 0.5%, which is averaged out in the structure that is given."]}, "run_times": {"this_property": ["r²SCAN single point (12 atoms, 192 k-points, spin-polarised): 44 s on 8 vCPUs (Intel Xeon).", "NumPy and SciPy, dipolar sum over the spin density: 5 s on 8 vCPUs (Intel Xeon).", "r²SCAN single point with force-theorem magnetic anisotropy, continued from the converged state (12 atoms, 192 k-points, 1,536-point k-mesh for the non-self-consistent bands, spin-polarised): 9.3 min on 8 vCPUs (Intel Xeon).", "Together these used 81 vCPU-minutes."]}}